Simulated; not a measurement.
{"formula": "Cs2AgF6", "space_group": "I4/mmm", "property": "orbital make-up of the electronic states", "method": {"name": "r²SCAN, with Löwdin's projections of the states", "program": "our DFT code", "known_error": "In our tests on 61 crystals, our DFT code and VASP agreed within 0.05 eV on a centre and 1 point on a share nine times in ten, but another choice of orbitals often changes a share by 10 to 60% of itself, and typically moves a centre by 0.1 eV, or by 0.3 for an early metal's d and 0.7 for a metal's p."}, "notes": ["Our DFT code projects the states on free atoms' orbitals, made orthogonal by Löwdin's method, and our own script averages over energy, so counts and shares are approximate.", "A shell's centre is the mean energy of the middle 80% of its filled states, over all its element's atoms, and its marks are the means around their 10% and 90% points. Its count includes its share of the bonds, so a formally empty shell has one too.", "What a shell has below the lowest energy that is counted, as in the 2s bands of N, O and F, is left out, so its count can be short.", "Energies are from the valence-band top, and states are counted down to −12 eV, or −17 for Cs 5p. A shell may have gaps between its marks, so its centre is a mean and needn't be a level. Weight in a distant band can pull a mark far out, and the centre too.", "The shares of the highest filled and the lowest empty state are means over any states that are degenerate with them. Those within 0.3 eV can differ, since a flatter band nearby can outweigh that state.", "The rest of the states lies in shells that aren't named, such as most elements' outer s, or in no orbital, as between the atoms. Most metals' empty p shells aren't projected on, so their neighbours' counts and shares take in part of that weight.", "The empty d shell of Cs isn't projected on, so the other atoms' shares take in part of that weight.", "These states are calculated without spin–orbit coupling, which would split Cs 5p.", "The remaining notes are on the crystal's structure and ground state.", "r²SCAN can choose the wrong magnetic order, or give one to a crystal that really has none."], "caution": "The crystal's structure or ground state is in some doubt; see the notes after the results.", "values": {"filled_shells": {"Cs 5p": {"electrons_per_atom": 6.0, "centre_eV": -5.15, "lower_mark_eV": -5.7, "upper_mark_eV": -4.2}, "Ag 4d": {"electrons_per_atom": 8.6, "centre_eV": -4.99, "lower_mark_eV": -6.6, "upper_mark_eV": -1.4}, "F 2p": {"electrons_per_atom": 5.6, "centre_eV": -2.42, "lower_mark_eV": -5.0, "upper_mark_eV": -1.3}}, "shares_within_0.3_eV_of_the_valence_band_top_percent": {"F 2p": 65, "Ag 4d": 33, "the rest": 2}, "shares_within_0.3_eV_of_the_conduction_band_bottom_percent": {"F 2p": 59, "Ag 4d": 38, "the rest": 2}, "shares_of_the_highest_filled_state_percent": {"F 2p": 65, "Ag 4d": 33, "the rest": 2}, "shares_of_the_lowest_empty_state_percent": {"F 2p": 58, "Ag 4d": 39, "the rest": 3}}, "structure": {"cell": {"a": 6.25, "c": 9.512}, "sites": [["Cs", "4d", 0, 0.5, 0.25], ["Ag", "2a", 0, 0, 0], ["F", "4e", 0, 0, 0.2205], ["F", "8h", 0.218, 0.218, 0]], "relaxed_in": "r²SCAN", "starting_structure": "a calculated one from the Materials Project"}, "ground_state": {"method": "r²SCAN", "program": "our DFT code", "energy_above_hull_meV_per_atom": 0, "magnetic_order": "antiferromagnetic", "kind_of_order_is_decided_in_this_method": false}, "notes_on_the_results": {"notes": ["The highest energy at which Cs 5p holds most of the states is −4.69 eV, with no empty range between that and the next filled states.", "The remaining notes are on the crystal's structure and ground state.", "The starting structure has space group Fm-3m with 9 atoms in the primitive cell.", "The magnetic order is undecided, since the lowest states are too close to rank with confidence.", "Against the structure on which the magnetic orders were first compared, the change to the lowest one's structure strains the crystal by up to 5.2%.", "Without a U, the gap in r²SCAN of a compound with moments on an open d shell can be several times too narrow.", "The search for the ground state also went on from the structure and moments of another calculation of this crystal, which had ended lower than its usual starts, and whose times aren't counted here. That calculation began from its own structure, in space group I4/mmm, which may have been a measured one."]}, "run_times": {"this_property": ["Our DFT code, r²SCAN single point with density of states (18 atoms, 75 k-points, 486-point k-mesh for the density of states, spin-polarised): 3.3 min on 4 vCPUs (Intel Xeon)."]}}